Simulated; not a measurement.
{"step": "CN* → C* + N*", "covered_by": "N*, 6 in the cell, or 5.9 a nm²", "face": "Ru(0001)", "about": "Part of a network of reactions for the thermal atomic layer deposition of Ru on itself. The slab was cut from the crystal at rev-vdW-DF2's lattice (a = 2.711, c = 4.276 Å), and is 6.4 Å thick, with its lowest 50% of atoms held. In rev-vdW-DF2's tests of this slab with Cl, CO and an adatom, a finer k-mesh than the energies' moved an energy of adsorption by up to 0.01 eV (0.5%), a wider cell (where the site was the same) by 0.01 eV (0.6%), and more held layers by 0.07 eV (3.3%), where the percentages are of those energies' mean size.", "method": "Plane-wave PAW DFT in our DFT code. rev-vdW-DF2 made the structures and vibrations, from starts that learned potentials proposed, and r²SCAN+rVV10, optB88-vdW and RPBE are single points on those structures. optB88-vdW is close kin to rev-vdW-DF2, so their agreement shows little. RPBE has no dispersion, so it binds large fragments too weakly, to the slab and to each other. A star marks what is adsorbed. Energies are electronic, with no zero-point energy unless they say so. PET-MAD ran with D3 dispersion. The slab is Ru64, with its lowest 32 atoms held, in a cell of 1.02 nm² by 22.5 Å, with a dipole correction. Its k-mesh is 2×2 shifted for structures and 3×3 shifted for energies, which are extrapolated from a Gaussian smearing of 0.2 eV. Each energy had a search for lower electronic states. rev-vdW-DF2's also tested for a magnet, and the other methods have spin only where it found one. In a bond or a structure the slab's atoms are marked (s) and the layer's (l), and z is from the slab's highest atom under the layer alone. Atoms count as bonded within 1.22 times the sum of their covalent radii plus 0.1 Å, and hollows of different stacking aren't told apart. Wavenumbers are with the slab held still, so by the reduced mass the stretch of a bond to one of its atoms is too low, by up to about half where that atom is much the lighter. The layer is held still too, so the stretch of a heavy atom's bond to one of its light atoms can be several times too low. The layer's copies are spectators, and whatever the equation names is added to them. Every structure has that same count, which stay whole on the slab but are arranged anew, and its energy is taken against the layer alone, as its own search arranged it, which needn't be the lowest way. What is added can squeeze the spectators into the rest of a small cell, which can cost more than on a wide face at this coverage. Only a metal atom that is added, bare or in a complex, may bond to spectators, and not if one of its ligands is their like. Any other bond to one counts as another species, and so as another step. Whether such a layer would form, or last at a process's temperature, isn't tested here. Each reactant and product is at its lowest found, in a cell of its own with the whole layer.", "the_layer_alone_in_rev-vdW-DF2": {"copies_by_their_bonds": {"N to 3 Ru": 6}}, "search": "The learned potential PET-MAD began 18 scans and 40 guesses with the bonds half made, tried tops in 64 further arrangements of the spectators, and refined the lowest. DFT tried 3 of its lowest paths, and a lower one may exist. Moves between sites, of the spectators too, are taken to be faster than the step.", "known_errors": ["Against 15 barriers of small molecules on Ru, Rh, Ir and NiAl, derived from measurements (three are those of functionals that match molecular beams, one of them RPBE), the mean absolute error was 0.41 eV (46% of the mean size) in rev-vdW-DF2, 0.50 (55%) in r²SCAN+rVV10, 0.35 (39%) in optB88-vdW and 0.16 (18%) in RPBE. On average rev-vdW-DF2 put the 7 from the gas 0.56 eV (77%) too low, the 5 splittings on the surface 0.29 eV (31%) too low and the 3 recombinations 0.28 eV (22%) too high. In rev-vdW-DF2, 29 differences between them of over 0.2 eV (0.87 on average) were 58% off, and 86% had the right sign. So rev-vdW-DF2 missed our pass mark (0.2 eV and 25%, with differences under 50% off and 85% right in sign). RPBE met it. Trends between faces are barely tested. No measured case had a halogen, a precursor or a large ligand, or was on Mo or a silicide.", "That check is of clean faces. Among spectators only two values were checked, water's binding among O on Ru and CO's barrier to burning among O on Rh (with 0.44 of a layer, against the measured 0.5), and the mean absolute error was 0.18 eV (20% of the mean size) in rev-vdW-DF2, 0.33 (37%) in r²SCAN+rVV10, 0.18 (21%) in optB88-vdW and 0.27 (30%) in RPBE. These are too few for a pass.", "A lower arrangement may exist. A fragment that is no step's reactant has seldom had such a start.", "Of 161 random states and tops on covered faces, a search twice as long from another seed found one lower by over 0.1 eV for 29 (18%), by 1.12 eV at most, and only a higher one for 25. It found one for 1 of the 2 that had none.", "In 14 random cases with no spin in the narrower cells, VASP's r²SCAN+rVV10 gave the saddles' heights over their two ends within 0.008 eV of this program's on average (1.0% of their mean size), and 0.04 eV at worst."], "outcome": "The top is a saddle that was converged on DFT's forces, with a negative curvature along its mode. DFT relaxations from its two sides gave the structures before and after it. Those could stop at 0.05 eV/Å, so either may be a shelf and no true minimum.", "top_above_the_reactants_eV": {"covered": {"rev-vdW-DF2": 2.28, "r²SCAN+rVV10": 2.48, "optB88-vdW": 2.35, "RPBE": 2.36, "range": "0.20 eV, 8% of their mean size (0.20 eV without RPBE)"}, "clean": {"rev-vdW-DF2": 1.36, "r²SCAN+rVV10": 1.47, "optB88-vdW": 1.42, "RPBE": 1.45}}, "top_above_the_products_eV": {"covered": {"rev-vdW-DF2": 1.77, "r²SCAN+rVV10": 1.91, "optB88-vdW": 1.76, "RPBE": 1.75, "range": "0.16 eV, 9% of their mean size (0.15 eV without RPBE)"}, "clean": {"rev-vdW-DF2": 2.32, "r²SCAN+rVV10": 2.52, "optB88-vdW": 2.32, "RPBE": 2.24}}, "reaction_energy_eV": {"covered": {"rev-vdW-DF2": 0.51, "r²SCAN+rVV10": 0.57, "optB88-vdW": 0.59, "RPBE": 0.62, "range": "0.11 eV, 19% of their mean size (0.08 eV without RPBE)", "signs": "agree"}, "clean": {"rev-vdW-DF2": -0.95, "r²SCAN+rVV10": -1.06, "optB88-vdW": -0.9, "RPBE": -0.79}}, "rise_of_the_top_from_the_clean_face_eV": {"rev-vdW-DF2": 1.57, "r²SCAN+rVV10": 1.71, "optB88-vdW": 1.58, "RPBE": 1.61, "range": "0.14 eV, 9% of their mean size (0.14 eV without RPBE)", "signs": "agree"}, "rates": {"about": "By transition-state theory, at kT/h over the highest in free energy of the top and the two sides, with no tunnelling, diffusion or count of equivalent paths. Where two fragments meet, a constant is per site, and is to be multiplied by both coverages. The adsorbate's atoms vibrate harmonically on a rigid slab, with imaginary modes and those under 50 cm⁻¹ raised to that, which understates the entropy of what is loosely bound. They leave out the layer's own vibrations and the entropy of its arrangements.", "°C": [200, 300, 400], "forward": {"rev-vdW-DF2_zero_point_change_to_the_top_eV": -0.06, "rev-vdW-DF2_prefactor_over_the_top_at_300_°C_per_s": "3.2e+12", "log10_rate_constant_per_s": {"rev-vdW-DF2": [-11.1, -7.0, -4.1], "r²SCAN+rVV10": [-13.3, -8.8, -5.6], "optB88-vdW": [-11.9, -7.6, -4.6], "RPBE": [-12.0, -7.7, -4.7], "range": [2.2, 1.8, 1.5], "range_without_RPBE": [2.2, 1.8, 1.5]}}, "backward": {"rev-vdW-DF2_zero_point_change_to_the_top_eV": -0.05, "rev-vdW-DF2_prefactor_over_the_top_at_300_°C_per_s": "1.5e+13", "log10_rate_constant_per_s": {"rev-vdW-DF2": [-5.1, -1.9, 0.4], "r²SCAN+rVV10": [-6.6, -3.1, -0.7], "optB88-vdW": [-5.0, -1.8, 0.5], "RPBE": [-4.9, -1.7, 0.6], "range": [1.7, 1.4, 1.3], "range_without_RPBE": [1.6, 1.3, 1.2]}}}, "in_rev-vdW-DF2": {"apart": {"CN*": "C to 3 Ru; N to 2 Ru", "C*": "C to 3 Ru", "N*": "N to 3 Ru"}, "along_the_path": {"before": {"eV_against_the_top_on_the_structures_mesh": -2.19, "parting_C1–N2_Å": 1.23, "bonded": "C to 3 Ru; N to 2 Ru"}, "top": {"eV_against_the_top_on_the_structures_mesh": 0.0, "parting_C1–N2_Å": 1.89, "bonded": "C to 2 Ru; N to 3 Ru"}, "after": {"eV_against_the_top_on_the_structures_mesh": -1.2, "parting_C1–N2_Å": 2.72, "bonded": "C to 3 Ru; N to 3 Ru"}}, "at_the_top": {"bonds_to_the_slab_Å": {"C1–Ru(s)": [1.88, 1.94], "N2–Ru(s)": [1.98, 2.0, 2.05]}, "bader_charge_e": -1.02, "bader_charges_e": {"C1": -0.32, "N2": -0.7}, "work_function_eV": {"the_layer_alone": 5.84, "with_it": 6.11}, "wavenumbers_cm-1": "537i 197 410 474 517 574", "to_the_nearest_spectators_Å": ["N2–N(l) 2.80", "N2–N(l) 2.84", "C1–N(l) 3.59"], "structure_Å": "C1 0.00 0.00 1.24; N2 -1.28 -1.38 1.24; Ru(s) -1.42 0.12 -0.07; Ru(s) 1.34 0.09 -0.06; Ru(s) -2.69 -2.25 0.03; Ru(s) 0.01 -2.22 0.00; N(l) -4.08 -1.38 1.05; N(l) 0.12 -3.84 1.04; N(l) 1.35 3.33 1.05"}}, "run_times": ["a search for a fragment's layers with the learned potential PET-MAD (84 atoms): 798 s on 16 vCPUs (AMD EPYC).", "anneals by molecular dynamics, and relaxations with a learned potential, and not DFT (70 atoms): 89 s on one shared H100.", "relaxations with a learned potential, and not DFT (70 atoms): 1 s on one shared H100.", "rev-vdW-DF2 relaxation of a slab in our DFT code, 4 runs (70 atoms): 25 to 33 s each on 16 vCPUs (AMD EPYC).", "rev-vdW-DF2 single point on a slab in our DFT code, with a search for lower electronic states, 3 runs (70 to 72 atoms): 19 to 328 s each on 16 vCPUs (AMD EPYC).", "a search for a fragment's poses with the learned potential PET-MAD (66 atoms): 95 s on 16 vCPUs (AMD EPYC).", "a search for a step's saddles with the learned potential PET-MAD, 2 runs (66 to 72 atoms): 438 to 599 s each on 16 vCPUs (AMD EPYC, Intel Xeon).", "a search for a fragment's poses among spectators with the learned potential PET-MAD (72 atoms): 123 s on 16 vCPUs (AMD EPYC).", "rev-vdW-DF2 search for a saddle and its ends in our DFT code, with the learned potential PET-MAD choosing the steps (72 atoms): 912 s on 16 vCPUs (AMD EPYC).", "r²SCAN+rVV10 single point on a slab in our DFT code, with a search for lower electronic states, 2 runs (70 to 72 atoms): 133 to 221 s each on 16 vCPUs (AMD EPYC).", "optB88-vdW single point on a slab in our DFT code, with a search for lower electronic states, 2 runs (70 to 72 atoms): 35 to 40 s each on 16 vCPUs (AMD EPYC).", "RPBE single point on a slab in our DFT code, with a search for lower electronic states, 2 runs (70 to 72 atoms): 33 to 47 s each on 16 vCPUs (AMD EPYC, Intel Xeon).", "rev-vdW-DF2 force constants of an adsorbate by finite differences in our DFT code (72 atoms): 186 s on 16 vCPUs (AMD EPYC)."]}